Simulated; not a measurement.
{"formula": "BaSr2(AsO4)2", "space_group": "R-3m", "property": "electronic permittivity and Born charges", "method": {"name": "HSE06 perturbation theory, with the ions held, on the structure from r²SCAN", "program": "dft", "known_error": "In our tests of HSE06 on 19 crystals without moments, the electronic permittivity was typically 2% from the measured one, and at worst 35% too low."}, "notes": ["The indices and the reflectance, at normal incidence, hold well below the gap and above the vibrations, and the polarisability is by Clausius and Mossotti's relation. A single permittivity is a mean over directions, and the single index and the reflectance follow from the mean electronic permittivity. The principal indices are listed lowest first, and the birefringence is their spread.", "Tensors have x along a and y in the plane of a and b, and a Born tensor is that of the atom at its site's listed position, with a row for each direction of the field. An element's sites are numbered in the structure's order.", "The remaining notes are on the crystal's structure and ground state.", "The gap in r²SCAN is typically 20 to 30% too narrow, by our tests."], "caution": "Some of these results are doubtful; see the notes after them.", "values": {"electronic_permittivity": 3.11, "refractive_index": 1.76, "principal_refractive_indices": [1.76, 1.76, 1.772], "birefringence": 0.012, "reflectance_below_the_gap": 0.076, "electronic_polarisability_Å3_per_formula_unit": 18.5, "electronic_permittivity_tensor": [[3.1, 0, 0], [0, 3.1, 0], [0, 0, 3.14]], "born_charges_e": [{"site": "Ba", "mean": 2.68, "tensor": [[2.66, 0, 0], [0, 2.66, 0], [0, 0, 2.72]]}, {"site": "Sr", "mean": 2.72, "tensor": [[2.58, 0, 0], [0, 2.58, 0], [0, 0, 2.99]]}, {"site": "As", "mean": 3.29, "tensor": [[3.27, 0, 0], [0, 3.27, 0], [0, 0, 3.34]]}, {"site": "O1", "mean": -1.78, "tensor": [[-1.42, 0, 0], [0, -1.42, 0], [0, 0, -2.51]]}, {"site": "O2", "mean": -1.86, "tensor": [[-2.13, 0.36, 0.2], [0.36, -1.71, -0.11], [0.23, -0.13, -1.73]]}]}, "structure": {"cell": {"a": 5.638, "c": 20.449}, "sites": [["Ba", "3a", 0, 0, 0], ["Sr", "6c", 0, 0, 0.2048], ["As", "6c", 0, 0, 0.4092], ["O", "6c", 0, 0, 0.3265], ["O", "18h", 0.1629, 0.8371, 0.5625]], "relaxed_in": "r²SCAN", "starting_structure": "a calculated one, made by putting other elements into a structure from the Materials Project or the Crystallography Open Database and relaxing it with the learned potential PET-OMat"}, "ground_state": {"method": "r²SCAN", "program": "dft", "energy_above_hull_meV_per_atom": 10, "magnetic_order": "none"}, "notes_on_the_results": {"notes": ["The structure's stability wasn't tested in HSE06. In r²SCAN a vibration at Γ is imaginary, at 89i cm⁻¹."]}, "run_times": {"this_property": ["HSE06 single point (13 atoms, 16 k-points): 9 s on 16 vCPUs (AMD EPYC).", "HSE06 DFPT permittivity and Born charges with their ground state (13 atoms, 16 k-points, further k-points of its own for the field's response): 25 s on 16 vCPUs (AMD EPYC).", "Together these used 9.1 vCPU-minutes."]}}